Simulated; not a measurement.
{"series": "Zr(Cp)* + H* → Zr* + CpH* (CpH is cyclopentadiene, C5H6) (Cp is cyclopentadienyl, C5H5), on the clean faces of conductors", "what_changes": "the face", "about": "These values are gathered from the members' own records, and the series may have further members that aren't given here. A pair of members is compared in the methods that have both. The methods disagree on it if two put it in opposite orders, each by more than any stated margin, and it's otherwise too close to tell if one is within that margin. Signs are counted likewise. A percentage is null where the mean size is within the margin. Agreement between methods doesn't show that they're right.", "quantities": [{"quantity": "the reaction's energy, in eV", "methods_and_checks": ["Plane-wave PAW DFT. rev-vdW-DF2 made the structures and vibrations, from starts that learned potentials proposed, and r²SCAN+rVV10, optB88-vdW and RPBE are single points on those structures. optB88-vdW is close kin to rev-vdW-DF2, so their agreement shows little, and RPBE has no dispersion, so it binds large fragments too weakly. A star marks what is adsorbed. Each fragment is alone in its cell on a clean face, where a film that grows is crowded and rough. Energies are electronic, with no zero-point energy unless they say so. Against 9 binding energies of H, O and small molecules on Ru, Rh and Ir, derived from measurements, the mean absolute error was 0.33 eV (29% of the mean size) in rev-vdW-DF2, 0.49 (43%) in r²SCAN+rVV10, 0.33 (29%) in optB88-vdW and 0.29 (25%) in RPBE. In rev-vdW-DF2, all of them were too strong. RPBE's error is mostly that of NH₃ and two alkanes, which it binds too weakly or not at all. In rev-vdW-DF2, 7 differences between them of over 0.2 eV (0.61 on average) were 25% off, and 100% had the right sign. So rev-vdW-DF2 missed our pass mark (0.2 eV and 25%, with differences under 50% off and 85% right in sign). Trends between faces are barely tested. No measured case had a halogen, a precursor or a large ligand, or was on Mo or a compound. In all 26 whole reactions that were checked against tabulated enthalpies (of metal halides, carbonyls and RuO₄), all four methods put the way from the gaseous precursor to the film too far uphill, by a mean 1.6 to 1.9 eV a molecule (47% to 57% of the mean size). Their spread doesn't show this error, and how it's shared among the steps is unknown."], "members": [{"member": "D0₂₃-ZrAl₃(110)", "rev-vdW-DF2": 2.18, "r²SCAN+rVV10": 2.34, "optB88-vdW": 2.15, "RPBE": 2.21}, {"member": "ZrSi₂(021)", "rev-vdW-DF2": 1.91, "r²SCAN+rVV10": 1.95, "optB88-vdW": 1.96, "RPBE": 2.28}]}, {"quantity": "the barrier, as the rise from the reactants to the highest of them, the top and the products, in eV"}]}